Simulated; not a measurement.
{"formula": "YNiC2", "space_group": "Amm2", "property": "relaxed structure and ground state", "method": {"name": "PBEsol", "program": "dft", "in_general": "The crystal is relaxed with density functional theory in a plane-wave PAW code, using PBEsol, a GGA functional, with spin. DFT starts from a learned potential's guess (PET-MAD or PET-OMat) where that lies near the starting structure, and from the starting structure too where the guess goes far. A few collinear magnetic orders are tried wherever a moment survives, and the relaxation keeps the starting symmetry unless such an order lowers it. All this is at 0 K, for perfectly ordered crystals, without zero-point energy, spin–orbit coupling, a Hubbard U or long-range dispersion forces."}, "values": {"volume_Å3_per_atom": 11.81, "density_g_per_cm3": 6.03, "formation_energy_eV_per_atom": -0.406, "band_gap_eV": 0.0, "magnetic_order": "none"}, "structure": {"cell": {"a": 3.56, "b": 4.48, "c": 5.927}, "sites": [["Y", "2a", 0, 0, 0], ["Ni", "2b", 0.5, 0, 0.3896], ["C", "4e", 0.5, 0.1532, 0.7005]], "relaxed_in": "PBEsol", "starting_structure": "a calculated one from the Materials Project", "before_relaxation": {"space_group": "Amm2", "cell": {"a": 3.611, "b": 4.486, "c": 5.982}, "sites": [["Y", "2a", 0, 0, 0], ["Ni", "2b", 0.5, 0, 0.3897], ["C", "4e", 0.5, 0.1526, 0.6999]]}}, "notes_on_the_results": {"notes": ["Relaxed YNiC₂: space group Amm2, 4 atoms in the primitive cell, 11.81 Å³ per atom, 6.03 g/cm³", "Neighbours: Y has 8 C (4 at 2.61 and 4 at 2.64 Å) and 6 Ni (2 at 2.92 and 4 at 2.93 Å). Ni has 4 C (2 at 1.92 and 2 at 1.97 Å) and 6 Y (2 at 2.92 and 4 at 2.93 Å). C has 1 C at 1.37 Å, 2 Ni at 1.92 and 1.97 Å and 4 Y (2 at 2.61 and 2 at 2.64 Å). The shortest Y–Y distance is 3.56 Å and Ni–Ni 3.56 Å.", "Formation energy: −0.406 eV per atom, from hcp Y (space group P6_3/mmc), ferromagnetic fcc Ni (space group Fm-3m) and graphite (space group P6_3/mmc).", "Magnetism: no moments. No lower state came from starting with parallel spins.", "Band gap (PBEsol): none, so it is a metal. The density of states at the Fermi level, averaged over about 0.1 eV, is 0.30 per eV per atom."]}, "run_times": {"this_calculation": ["PBEsol single point, 4 runs (4 atoms): from 11 s (640 k-points, light settings) to 15 s (640 k-points, spin-polarised, light settings) on 4 vCPUs (Intel Xeon), summing to 49 s.", "PBEsol relaxation (4 atoms, 800 k-points, 6 steps): 31 s on 4 vCPUs (Intel Xeon).", "PBEsol relaxation (4 atoms, 4,500 k-points, 5 steps): 22 s on 16 vCPUs (AMD EPYC).", "PBEsol single point with band energies (4 atoms, 972 k-points, bands at 662 k-points): 26 s on 4 vCPUs (Intel Xeon).", "Together these used 13 vCPU-minutes."]}}